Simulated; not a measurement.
{"material": "amorphous Sn₀.₆Sc₀.₄O₁.₈ on SiGe₃", "family": "amorphous insulators on silicon, germanium and other cubic channels", "design": {"channel": "SiGe3", "host": "Sn", "guest": "Sc", "share": 0.4, "nitrogen": 0}, "what": "one cell of amorphous Sn₀.₆Sc₀.₄O₁.₈", "formula": "Sc16Sn24O72", "method": "Quenched from the melt with the learned potential PET-MAD, which also gave the vibrations, and relaxed with its cell in r²SCAN (our DFT code). The gap with vibrations is from one snapshot, so its difference from the gap at rest is noisy. A gap is at Γ. It passes over one filled level for every 20 anions, and up to as many empty ones that are spread over fewer than ten atoms. The optical permittivity is from r²SCAN in VASP.", "check_against_measurements": {"summary": "This method failed its check, against internal photoemission from one group on 12 channels and photoemission from seven groups on silicon. Between channels, a change in the insulator's conduction edge over the channel's valence edge was 0.68 eV off (root mean square), where 0.5 was allowed and predicting no change gives 0.70. A change of insulator was 0.69 eV off for electrons, against 0.64, and 0.87 for holes, against 0.92. Without silica, both were about twice as far off as predicting no change. Against internal photoemission, the conduction edges of insulators other than silica lay 0.5 eV too low on silicon, on average, and 0.5 eV too high on germanium. Barriers for holes were 0.7 eV too high on average, and Al₂O₃'s and HfO₂'s on silicon 0.9 to 2.3 eV too high. Nine of the alloy channels weren't compared, SiGe among them. The channel's gap, which the barrier for electrons subtracts, is unchecked, as are the density, the permittivity and the bonds.", "properties": {}}, "caveats": ["By our own rule, a cell is partly crystallised if its cations' strongest Bragg peak is over half a perfect crystal's. Glassy ones have 0.15 to 0.4 of it, and some lie between.", "The hybrid's gaps of these glasses can miss those of real films by about 2 eV either way. Silica's is 9.9 eV against a measured 8.9 (Afanas'ev and Stesmans, 2000)."], "quench_ps": 13.8, "partly_crystallised": false, "density_g_cm3": 5.065, "optical_permittivity_zz": 3.89, "gap_ev": {"r2scan": 2.381, "hse06": 3.403, "dielectric_dependent_pbe0": 4.208, "dielectric_dependent_pbe0_with_vibrations": 3.911}, "cations": {"Sc": {"anions_around": 5.812, "median_bond_angstrom": 2.102}, "Sn": {"anions_around": 5.458, "median_bond_angstrom": 2.045}}, "largest_force_left_ev_angstrom": 0.068, "structure_from_learned_potential": {"lattice_angstrom": [[11.572, 0.0, 0.0], [0.0, 11.572, 0.0], [0.0, 0.0, 11.572]], "sites_fractional": [["O", 0.4893, 0.3921, 0.4062], ["O", 0.2176, 0.5592, 0.5815], ["O", 0.5171, 0.2844, 0.6418], ["O", 0.4059, 0.6565, 0.3176], ["Sn", 0.6271, 0.6394, 0.1553], ["Sn", 0.9153, 0.5159, 0.1254], ["Sc", 0.4197, 0.0583, 0.0608], ["Sn", 0.9072, 0.4914, 0.631], ["O", 0.2611, 0.1449, 0.0894], ["O", 0.5241, 0.485, 0.1916], ["O", 0.5539, 0.0019, 0.9515], ["Sn", 0.6973, 0.9083, 0.492], ["O", 0.0704, 0.7558, 0.7017], ["O", 0.8872, 0.5108, 0.2942], ["O", 0.3056, 0.4008, 0.2161], ["Sn", 0.1339, 0.0566, 0.1849], ["Sc", 0.3546, 0.9336, 0.5803], ["O", 0.4871, 0.6549, 0.0524], ["O", 0.1756, 0.7858, 0.4022], ["Sc", 0.8682, 0.2301, 0.1658], ["O", 0.7847, 0.4972, 0.5052], ["Sc", 0.3164, 0.8238, 0.3025], ["O", 0.0915, 0.4711, 0.1405], ["Sn", 0.0114, 0.6629, 0.831], ["O", 0.7474, 0.9272, 0.6569], ["O", 0.7203, 0.2643, 0.4729], ["Sn", 0.1242, 0.711, 0.5466], ["O", 0.7323, 0.2332, 0.9952], ["O", 0.3635, 0.8948, 0.9593], ["O", 0.9273, 0.1508, 0.8681], ["O", 0.0771, 0.4939, 0.7907], ["O", 0.4936, 0.271, 0.087], ["O", 0.9047, 0.88, 0.0766], ["Sc", 0.0965, 0.2781, 0.4374], ["O", 0.4338, 0.6906, 0.8115], ["O", 0.665, 0.6078, 0.3299], ["O", 0.0005, 0.9842, 0.2792], ["O", 0.035, 0.1238, 0.4956], ["O", 0.1726, 0.2458, 0.7375], ["Sn", 0.1847, 0.4062, 0.6726], ["Sn", 0.7837, 0.8154, 0.9706], ["Sn", 0.8411, 0.6452, 0.4091], ["O", 0.0327, 0.1805, 0.1137], ["Sn", 0.0899, 0.95, 0.4293], ["O", 0.8309, 0.9945, 0.4154], ["O", 0.7671, 0.7525, 0.5236], ["O", 0.6534, 0.767, 0.8711], ["O", 0.9894, 0.8427, 0.5164], ["Sn", 0.4484, 0.5437, 0.9067], ["O", 0.7832, 0.9873, 0.9225], ["Sn", 0.3633, 0.6252, 0.6609], ["Sc", 0.8662, 0.3001, 0.8912], ["Sn", 0.4875, 0.1248, 0.7437], ["O", 0.8008, 0.0694, 0.1697], ["O", 0.4717, 0.9442, 0.7259], ["O", 0.0322, 0.3802, 0.5758], ["O", 0.8168, 0.3832, 0.7387], ["Sn", 0.4573, 0.3209, 0.2434], ["Sc", 0.3563, 0.5738, 0.1647], ["O", 0.392, 0.1536, 0.8806], ["Sn", 0.1696, 0.3097, 0.1426], ["Sn", 0.5187, 0.0038, 0.32], ["O", 0.3793, 0.1115, 0.6054], ["Sc", 0.0916, 0.0809, 0.6847], ["O", 0.9035, 0.3614, 0.0494], ["O", 0.1235, 0.9386, 0.0517], ["O", 0.1677, 0.6883, 0.9139], ["Sn", 0.6844, 0.0739, 0.0394], ["O", 0.1714, 0.3325, 0.9701], ["O", 0.1416, 0.0427, 0.8465], ["O", 0.3384, 0.4833, 0.7615], ["Sn", 0.8391, 0.908, 0.2388], ["Sc", 0.7744, 0.386, 0.3612], ["O", 0.1602, 0.2233, 0.2926], ["O", 0.9848, 0.6071, 0.509], ["Sc", 0.9895, 0.986, 0.9179], ["O", 0.9757, 0.5895, 0.9841], ["O", 0.8843, 0.7494, 0.2836], ["O", 0.2544, 0.3221, 0.5211], ["Sn", 0.5053, 0.8494, 0.8677], ["Sc", 0.6357, 0.3721, 0.0595], ["Sn", 0.5156, 0.5657, 0.4083], ["Sc", 0.8937, 0.8177, 0.6608], ["Sc", 0.2249, 0.1843, 0.8952], ["Sc", 0.6978, 0.2862, 0.6464], ["O", 0.7435, 0.5383, 0.0818], ["O", 0.9593, 0.977, 0.7288], ["O", 0.578, 0.4415, 0.9116], ["O", 0.7204, 0.3244, 0.2144], ["Sc", 0.1444, 0.5036, 0.9669], ["O", 0.6959, 0.7924, 0.1188], ["O", 0.6603, 0.8873, 0.3184], ["Sn", 0.8578, 0.1529, 0.4663], ["O", 0.311, 0.5223, 0.0048], ["O", 0.2203, 0.9859, 0.3162], ["O", 0.2614, 0.7261, 0.1578], ["O", 0.8752, 0.6311, 0.7257], ["Sc", 0.8025, 0.0572, 0.7539], ["O", 0.4206, 0.8955, 0.4265], ["O", 0.6545, 0.1571, 0.7633], ["O", 0.4359, 0.1798, 0.3497], ["O", 0.2942, 0.7715, 0.6125], ["Sn", 0.4136, 0.2531, 0.5089], ["O", 0.4045, 0.9408, 0.1966], ["O", 0.5901, 0.0423, 0.4789], ["Sn", 0.2279, 0.8095, 0.0151], ["O", 0.567, 0.0812, 0.1677], ["O", 0.9193, 0.8092, 0.8621], ["O", 0.842, 0.175, 0.6339], ["O", 0.917, 0.2684, 0.3447], ["O", 0.5054, 0.5978, 0.5718], ["O", 0.1862, 0.9807, 0.5761]]}, "structure_after_r2scan": {"lattice_angstrom": [[11.964, -0.095, -0.085], [-0.095, 11.335, -0.186], [-0.085, -0.186, 11.416]], "sites_fractional": [["O", 0.4432, 0.3927, 0.4224], ["O", 0.2174, 0.5501, 0.5846], ["O", 0.5208, 0.2791, 0.6401], ["O", 0.4029, 0.6562, 0.3325], ["Sn", 0.666, 0.7333, 0.2117], ["Sn", 0.8839, 0.5186, 0.1005], ["Sc", 0.4297, 0.067, 0.074], ["Sn", 0.8971, 0.4735, 0.6185], ["O", 0.2644, 0.1348, 0.0918], ["O", 0.5062, 0.4614, 0.221], ["O", 0.5574, 0.0087, 0.9551], ["Sn", 0.7008, 0.9049, 0.4953], ["O", 0.065, 0.7505, 0.7078], ["O", 0.9039, 0.5427, 0.2762], ["O", 0.2641, 0.4032, 0.2134], ["Sn", 0.1433, 0.045, 0.1817], ["Sc", 0.3509, 0.9312, 0.5984], ["O", 0.5326, 0.6912, 0.1146], ["O", 0.176, 0.7768, 0.4105], ["Sc", 0.8848, 0.2422, 0.0471], ["O", 0.7977, 0.4943, 0.48], ["Sc", 0.3174, 0.8184, 0.3116], ["O", 0.9896, 0.3706, 0.1322], ["Sn", 0.021, 0.6498, 0.841], ["O", 0.7522, 0.9231, 0.6629], ["O", 0.7306, 0.2578, 0.4216], ["Sn", 0.1262, 0.7029, 0.5555], ["O", 0.6953, 0.2272, 0.0106], ["O", 0.3774, 0.8907, 0.9555], ["O", 0.8732, 0.2003, 0.8743], ["O", 0.1115, 0.4937, 0.8073], ["O", 0.4696, 0.2529, 0.1133], ["O", 0.9277, 0.8763, 0.0729], ["Sc", 0.0951, 0.2683, 0.4402], ["O", 0.4516, 0.6749, 0.8047], ["O", 0.6684, 0.6069, 0.336], ["O", 0.0118, 0.9893, 0.2852], ["O", 0.0345, 0.113, 0.5002], ["O", 0.1742, 0.2391, 0.7476], ["Sn", 0.181, 0.3984, 0.6779], ["Sn", 0.7944, 0.8047, 0.9761], ["Sn", 0.853, 0.6511, 0.4075], ["O", 0.0407, 0.1414, 0.0667], ["Sn", 0.0989, 0.9448, 0.4352], ["O", 0.8122, 0.9924, 0.3886], ["O", 0.7814, 0.7521, 0.5294], ["O", 0.6575, 0.7641, 0.882], ["O", 0.9906, 0.8451, 0.5177], ["Sn", 0.4601, 0.5144, 0.8738], ["O", 0.7927, 0.9839, 0.9282], ["Sn", 0.3696, 0.6173, 0.6462], ["Sc", 0.7469, 0.3223, 0.8531], ["Sn", 0.4952, 0.1234, 0.758], ["O", 0.8257, 0.1008, 0.1593], ["O", 0.4825, 0.9404, 0.73], ["O", 0.0307, 0.3704, 0.589], ["O", 0.7731, 0.3719, 0.6852], ["Sn", 0.4022, 0.3183, 0.257], ["Sc", 0.4032, 0.6, 0.1598], ["O", 0.3961, 0.1596, 0.8886], ["Sn", 0.1395, 0.2978, 0.1394], ["Sn", 0.5103, 0.0063, 0.3355], ["O", 0.3769, 0.1103, 0.6275], ["Sc", 0.0947, 0.0784, 0.6928], ["O", 0.8382, 0.4125, 0.9655], ["O", 0.1344, 0.9181, 0.0534], ["O", 0.1855, 0.6873, 0.9046], ["Sn", 0.6885, 0.057, 0.0589], ["O", 0.1846, 0.3395, 0.9798], ["O", 0.143, 0.0379, 0.8546], ["O", 0.3558, 0.4626, 0.74], ["Sn", 0.8635, 0.9366, 0.222], ["Sc", 0.8115, 0.3887, 0.3333], ["O", 0.1476, 0.2047, 0.2844], ["O", 0.987, 0.6033, 0.5109], ["Sc", 0.9998, 0.9763, 0.9336], ["O", 0.0169, 0.5852, 0.0087], ["O", 0.8258, 0.7752, 0.2864], ["O", 0.2433, 0.308, 0.5301], ["Sn", 0.518, 0.8468, 0.8716], ["Sc", 0.6082, 0.3586, 0.0882], ["Sn", 0.5196, 0.5532, 0.3949], ["Sc", 0.9001, 0.8216, 0.667], ["Sc", 0.2322, 0.1795, 0.9068], ["Sc", 0.6824, 0.247, 0.5895], ["O", 0.7755, 0.6563, 0.0771], ["O", 0.9578, 0.9879, 0.7476], ["O", 0.5865, 0.4225, 0.9203], ["O", 0.7529, 0.3962, 0.1724], ["Sc", 0.1771, 0.5139, 0.9705], ["O", 0.7109, 0.8842, 0.1234], ["O", 0.612, 0.8535, 0.3447], ["Sn", 0.8674, 0.149, 0.444], ["O", 0.3508, 0.5301, 0.9979], ["O", 0.2198, 0.974, 0.3176], ["O", 0.2756, 0.7197, 0.1542], ["O", 0.8891, 0.5955, 0.7421], ["Sc", 0.8048, 0.0657, 0.765], ["O", 0.4074, 0.9089, 0.4412], ["O", 0.657, 0.1658, 0.7636], ["O", 0.4153, 0.1714, 0.3626], ["O", 0.2918, 0.7652, 0.6271], ["Sn", 0.3991, 0.2496, 0.5245], ["O", 0.4029, 0.9429, 0.2038], ["O", 0.6018, 0.0493, 0.4881], ["Sn", 0.2487, 0.8063, 0.0125], ["O", 0.5777, 0.0786, 0.1911], ["O", 0.9224, 0.795, 0.8626], ["O", 0.8231, 0.1487, 0.6075], ["O", 0.9427, 0.2836, 0.3673], ["O", 0.5093, 0.5994, 0.5623], ["O", 0.1886, 0.9779, 0.586]]}, "run_times": ["r²SCAN and HSE06 on the channel's crystal in our DFT code (8 atoms): 227 s on 16 vCPUs (AMD EPYC).", "melt, quench and vibrations of the glass with PET-MAD, 6 runs (112 atoms): 2,767 to 2,899 s each on 4 vCPUs (AMD EPYC).", "r²SCAN relaxation of the glass in our DFT code, 6 runs (112 atoms): 122 to 1,559 s each on 16 vCPUs (AMD EPYC, Intel Xeon).", "levels of the glass in our DFT code, once with HSE06 and twice with dielectric-dependent PBE0, 6 runs (112 atoms): 342 to 696 s each on 16 vCPUs (AMD EPYC, Intel Xeon).", "melt and quench of the insulator on the channel with PET-MAD, 10 runs (230 atoms): 563 to 1,586 s each on 16 vCPUs (AMD EPYC, Intel Xeon).", "r²SCAN relaxation of the stack in our DFT code, 10 runs (230 atoms): 217 to 622 s each on 16 vCPUs (AMD EPYC)."]}